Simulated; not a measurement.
{"formula": "CaFeSi", "space_group": "Cmme", "property": "orbital make-up of the electronic states", "method": {"name": "r²SCAN+rVV10, with Löwdin's projections of the states", "program": "our DFT code", "known_error": "In our tests on 61 crystals, our DFT code and VASP agreed within 0.05 eV on a centre and 1 point on a share nine times in ten, but another choice of orbitals often changes a share by 10 to 60% of itself, and typically moves a centre by 0.1 eV, or by 0.3 for an early metal's d and 0.7 for a metal's p."}, "notes": ["Our DFT code projects the states on free atoms' orbitals, made orthogonal by Löwdin's method, and our own script averages over energy, so counts and shares are approximate.", "A shell's centre is the mean energy of the middle 80% of its filled states, over all its element's atoms, and its marks are the means around their 10% and 90% points. Its count includes its share of the bonds, so a formally empty shell has one too.", "Energies are from the Fermi level, and states are counted down to −12 eV, or −17 for Si 3p. A shell may have gaps between its marks, so its centre is a mean and needn't be a level. Weight in a distant band can pull a mark far out, and the centre too.", "Densities of states are of both spins, and are converged to about 5%, except beside narrow peaks and in dips. Those at the Fermi level are averaged over about 0.1 eV, so beside a steep edge they take in its tail.", "The rest of the states lies in shells that aren't named, such as most elements' outer s, or in no orbital, as between the atoms. Most metals' empty p shells aren't projected on, so their neighbours' counts and shares take in part of that weight.", "The empty d shell of Ca is projected on for the shares, and not for the counts.", "The d shell of Ca is wide enough to take in part of the neighbours' states, so its weight at the Fermi level can be too high.", "The remaining notes are on the crystal's structure and ground state.", "r²SCAN puts the magnetic metals Cr, Fe and Co too low in energy beside many of their compounds, so one that has been made can seem unstable, most of all where that element is among its competing phases.", "r²SCAN+rVV10 can give a metal moments that are too large, or that the real one lacks, and can choose the wrong order."], "structure": {"cell": {"a": 5.748, "b": 5.903, "c": 6.715}, "sites": [["Ca", "4g", 0, 0.25, 0.3283], ["Fe", "4a", 0.25, 0, 0], ["Si", "4g", 0, 0.25, 0.8118]], "relaxed_in": "r²SCAN+rVV10", "starting_structure": "a calculated one from the Alexandria database"}, "values": {"filled_shells": {"Fe 3d": {"electrons_per_atom": 6.8, "centre_eV": -2.52, "lower_mark_eV": -4.2, "upper_mark_eV": -0.6}, "Si 3p": {"electrons_per_atom": 3.8, "centre_eV": -2.67, "lower_mark_eV": -4.5, "upper_mark_eV": -0.9}}, "states_at_the_fermi_level_per_eV_per_atom": 0.097, "mean_states_per_eV_per_atom_in_ranges_from_the_fermi_level": {"−1.5 to 0 eV": 0.75, "−0.3 to 0 eV": 0.098, "0 to 0.3 eV": 0.22, "0 to 1.5 eV": 0.72}, "shares_at_the_fermi_level_percent": {"Fe 3d": 46, "Ca 3d": 28, "Si 3p": 14, "the rest": 11}, "states_at_the_fermi_level_per_eV_per_atom_of_its_element": {"Ca 3d": 0.082, "Fe 3d": 0.13, "Si 3p": 0.041}}, "ground_state": {"method": "r²SCAN+rVV10", "program": "our DFT code", "energy_above_hull_meV_per_atom": 62, "magnetic_order": "antiferromagnetic"}, "notes_on_the_results": {"notes": ["Within 1.5 eV of the Fermi level the density of states, per eV and atom and averaged over about 0.1 eV, is highest (1.64) at −0.55 eV. It stays above half of that from −0.78 to −0.38 eV. Within 1.5 eV of the Fermi level it is lowest (0.086) at −0.10 eV.", "The remaining notes are on the crystal's structure and ground state.", "The crystal's relaxation began in space group Cmcm with 6 atoms in the primitive cell, and didn't keep that symmetry."]}, "run_times": {"this_property": ["Our DFT code, r²SCAN+rVV10 single point with density of states, 2 runs (12 atoms, 7×7×7 k-mesh, 2,028-point k-mesh for the density of states, spin-polarised): 1.7 to 1.8 min each on 16 vCPUs (Intel Xeon).", "Of these, the runs added for the analysis of the shells (methods run: r²SCAN+rVV10) used 28 vCPU-minutes.", "Of these, the runs added for the analysis of the Fermi level (methods run: r²SCAN+rVV10) used 27 vCPU-minutes.", "A calculation may also rest on runs that weren't added for it."]}}